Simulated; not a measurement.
{"formula": "Sn5Sb4Te", "space_group": "Immm", "property": "electric field gradients and quadrupole couplings", "method": {"name": "r²SCAN+rVV10", "program": "dft", "known_error": "In our tests on 74 crystals, 83 quadrupole couplings of various elements lay typically 10% from the measured ones, and within 25% four times in five, though small ones can be far off."}, "notes": ["Spin–orbit coupling is left out, which can move the gradients at and beside Sn, Sb and Te. In our tests it moved some heavy elements' by next to nothing, and Bi's in Bi₂Se₃ by over half."], "caution": "Some of these results are doubtful; see the notes after them.", "structure": {"cell": {"a": 4.31, "b": 6.112, "c": 21.938}, "sites": [["Sn", "2a", 0, 0, 0], ["Sn", "4i", 0, 0, 0.1979], ["Sn", "4i", 0, 0, 0.3948], ["Sb", "4j", 0.5, 0, 0.0986], ["Sb", "4j", 0.5, 0, 0.2978], ["Te", "2d", 0.5, 0, 0.5]], "relaxed_in": "r²SCAN+rVV10", "starting_structure": "a calculated one from the Alexandria database"}, "values": {"sites": null}, "ground_state": {"method": "r²SCAN+rVV10", "program": "dft", "energy_above_hull_meV_per_atom": 18, "magnetic_order": "none"}, "notes_on_the_results": {"notes": ["The gradients are for atoms at rest. Vzz is the tensor's principal value of largest size, in 10²¹ V/m², and η its asymmetry. C_Q is the size of eQVzz/h, for ¹²¹Sb, which has spin 5/2 and Q = −543 mb (Stone, IAEA, INDC(NDS)-0833, 2021). A site's number counts its element's sites in the structure's order. None is given as a value, since a gradient at Sb didn't settle.", "The gradient at Sb1 didn't settle, since its Vzz of about +0.65 changes by 0.57 on a coarser mesh of k-points.", "At Sb2, Vzz = −2.93 along a and η = 0.82, so ¹²¹Sb has C_Q = 38.4 MHz and its highest NQR line at 10.5 MHz. A coarser mesh of k-points changes it by 8%.", "By Löwdin's projections, Sb2's p orbital along the axis of Vzz holds 1.14 electrons, and the two across it 1.11 each on average. These counts move charge from anions to cations, so they compare only between sites with like neighbours, and to about 0.03 electron. In our tests an imbalance of under 0.2 electron followed the gradient poorly.", "Vzz at other sites: Sn1 +10.3, Sn2 −1.53, Sn3 −3.90, Te +2.66.", "At another element's site that isn't called unsure, a coarser mesh of k-points may change the gradient by up to a quarter, or by 0.04 × 10²¹ V/m² where it is small."]}, "run_times": {"this_property": ["r²SCAN+rVV10 single point with electric field gradients, 2 runs (10 atoms): 18 s (675 k-points) and 29 s (1,620 k-points) on 16 vCPUs (AMD EPYC).", "r²SCAN+rVV10 single point (10 atoms, 336 k-points): 24 s on 16 vCPUs (AMD EPYC).", "Together these used 19 vCPU-minutes."]}}